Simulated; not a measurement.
{"formula": "SrCeAg2F8", "space_group": "Pmmm", "property": "refractive index and optical absorption", "method": {"name": "r²SCAN by independent particles, moved to HSE06's gap, without excitons, local fields, phonons or spin–orbit coupling", "program": "dft", "known_error": "In our tests on 54 crystals with direct gaps over 1.2 eV, it missed the refractive index measured below the gap by 3% on average, while Abbe numbers were about a quarter too high, and absorption near the edge was often only half the measured."}, "notes": ["The onsets share the error of HSE06's gap. In our three tests on gaps that end in an empty f level, HSE06 without spin–orbit coupling lay 0 to 1.1 eV above the measured optical gap.", "Coordinates of k are in the reciprocal axes of the conventional cell.", "The remaining notes are on the crystal's structure and ground state.", "r²SCAN puts Cu's and Ag's filled d levels too high, so such a compound's gap is typically 1 to 2 eV too narrow, and can close."], "caution": "Some of these results are doubtful; see the notes after them.", "structure": {"cell": {"a": 3.988, "b": 5.766, "c": 8.021}, "sites": [["Ag", "2q", 0, 0, 0.2347], ["Sr", "1f", 0.5, 0.5, 0], ["Ce", "1h", 0.5, 0.5, 0.5], ["F", "2m", 0, 0.2568, 0], ["F", "2n", 0, 0.2822, 0.5], ["F", "4v", 0.5, 0.2716, 0.2768]], "relaxed_in": "r²SCAN", "starting_structure": "a calculated one from the Alexandria database"}, "values": {"refractive_index_at_long_wavelengths": 1.82, "electronic_permittivity": 3.31, "refractive_index_at_589_nm": 1.95, "refractive_index_at_589_nm_by_polarisation": {"along a": 1.99, "along b": 2.21, "along c": 1.58}, "birefringence_at_long_wavelengths": 0.132, "birefringence_at_589_nm": 0.628, "abbe_number": null, "onset_of_direct_absorption_at_1_per_μm_eV": 1.83, "onset_above_band_gap_eV": 0.16, "onset_of_direct_absorption_at_10_per_μm_eV": 1.91, "direct_absorption_at_589_nm_per_μm": 4.4, "efficiency_of_an_ideal_solar_cell_0.5_μm_thick_by_direct_absorption_percent": 24.2}, "ground_state": {"method": "r²SCAN", "program": "dft", "energy_above_hull_meV_per_atom": 25, "magnetic_order": "none"}, "notes_on_the_results": {"notes": ["Every transition is moved up by 1.27 eV, which makes the least direct gap 1.67 eV, as in HSE06. That is also its band gap.", "The transition across r²SCAN's least direct gap, at the zone-boundary point k = (0.5, 0, 0), is forbidden or nearly so: its Kane energy 2|p|²/m is under 0.01 eV. No transition at that point up to 3.0 eV higher has a mean Kane energy of 1 eV.", "The polarisations' onsets lie close together: their spread, from where one reaches 1 per μm to where all do, is 0.04 eV.", "Up to 9 eV, the mean ε₂, smoothed by 0.1 eV, has 5 peaks, of which the lowest in energy and the most prominent are 2.6 at 2.0 eV, 3.0 at 2.3 eV, 2.0 at 2.8 eV and 1.3 at 7.5 eV.", "Light of 589 nm lies above the direct gap, so the index there is the real part of a complex one, which we haven't tested and which can change fast with the wavelength. The mean index doesn't rise from 656 nm to 486, where it is 2.68 and 1.22, so it has no Abbe number.", "Sunlight (AM1.5G) offers 23.5 mA/cm² above the band gap of 1.67 eV, of which a film 500 nm thick on a mirror, with no reflection at its front, absorbs 19.3. With only the radiative loss of a perfect absorber with that gap, a film's efficiency would be 24.2%. That is as uncertain as the absorption near the edge.", "The shift exceeds the gap that it corrects, so the strength of the absorption near the edge is uncertain. r²SCAN misplaces the f levels of Ce, so the transitions from or to them are unreliable.", "Spin–orbit coupling, which is left out, narrows the least direct gap by 0.16 eV, and may move the onsets by as much. The absorption at 589 nm could then be much stronger."]}, "run_times": {"this_property": ["HSE06 single point with band energies (12 atoms, 108 k-points, bands at 6 k-points): 68 s on 16 vCPUs (AMD EPYC).", "r²SCAN single point with independent-particle optics (12 atoms, 200 k-points, 100-point k-mesh for the optics, 114 bands, k·p interpolation between the k-points): 69 s on 4 vCPUs (Intel Xeon).", "r²SCAN single point with independent-particle optics (12 atoms, 200 k-points, 1 k-point for the optics, 32 empty bands): 47 s on 4 vCPUs (Intel Xeon).", "Together these used 26 vCPU-minutes."]}}